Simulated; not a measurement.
{"formula": "CoSbSe", "space_group": "Pmn2_1", "property": "electric field gradients and quadrupole couplings", "method": {"name": "r²SCAN", "program": "dft", "known_error": "In our tests on 74 crystals, 83 quadrupole couplings of various elements lay typically 10% from the measured ones, and within 25% four times in five, though small ones can be far off."}, "notes": ["The gradients are for atoms at rest. Vzz is the tensor's principal value of largest size. A coupling is the size of eQVzz/h, for the isotope's tabulated quadrupole moment Q (Stone, IAEA, INDC(NDS)-0833, 2021).", "Spin–orbit coupling is left out, which can move the gradients at and beside Sb. In our tests it moved some heavy elements' by next to nothing, and Bi's in Bi₂Se₃ by over half."], "caution": "Some of these results are doubtful; see the notes after them.", "values": {"sites": {"Co": {"Vzz_1e21_V_per_m2": -1.34, "asymmetry": 0.9, "isotope": "59Co", "quadrupole_coupling_size_MHz": 13.6, "highest_NQR_line_MHz": 2.66}, "Sb": {"Vzz_1e21_V_per_m2": 36.0, "asymmetry": 0.18, "Vzz_axis": "towards a neighbouring Se", "isotope": "121Sb", "quadrupole_coupling_size_MHz": 472, "highest_NQR_line_MHz": 141}, "Se": {"Vzz_1e21_V_per_m2": 12.0, "asymmetry": 0.99}}}, "structure": {"cell": {"a": 3.717, "b": 5.009, "c": 5.981}, "sites": [["Co", "2a", 0, 0.2342, 0], ["Sb", "2a", 0, 0.4699, 0.3668], ["Se", "2a", 0, 0.0393, 0.6338]], "relaxed_in": "r²SCAN", "starting_structure": "a calculated one from the Open Quantum Materials Database"}, "ground_state": {"method": "r²SCAN", "program": "dft", "energy_above_hull_meV_per_atom": 0, "magnetic_order": "none"}, "notes_on_the_results": {"notes": ["By Löwdin's projections, Sb's p orbital along the axis of Vzz holds 0.84 electrons, and the two across it 1.17 each on average. These counts move charge from anions to cations, so they compare only between sites with like neighbours, and to about 0.03 electron. In our tests such counts followed large changes of a gradient, but not always those of about 10%.", "At Co and Se, a coarser mesh of k-points may change the gradient by up to a quarter, or by 0.04 × 10²¹ V/m² where it is small.", "Where the asymmetry is near 1, Vzz's sign and axis say little."]}, "run_times": {"this_property": ["r²SCAN single point with electric field gradients (6 atoms, 3,456 k-points): 35 s on 16 vCPUs (AMD EPYC).", "r²SCAN single point with electric field gradients (6 atoms, 1,664 k-points): 61 s on 4 vCPUs (AMD EPYC).", "r²SCAN single point (6 atoms, 756 k-points): 45 s on 4 vCPUs (AMD EPYC).", "Together these used 16 vCPU-minutes."]}}